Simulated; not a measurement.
{"formula": "Ca5MnP4", "space_group": "Cm", "property": "magnetic ground state among collinear orders", "method": {"name": "r²SCAN", "program": "dft", "known_error": "On insulators without a U in our tests, it told rightly whether a magnet has a net moment or is an antiferromagnet in 124 of 135, missed measured ordered moments by 0.4 μB on average, and gave an order to 9 of 22 that really have none. Its competing phases and elements may have used any of our builds. Put on one zero, their energies agreed within 0.13 meV per atom in nine of ten, but about one magnetic run in fifty ended in another state."}, "notes": ["The moments are spins alone, and a site's is that within a sphere whose radius is about 0.4 of its atom's shortest bond."], "caution": "Some of these results are doubtful; see the notes after them.", "structure": {"cell": {"a": 16.549, "b": 4.073, "c": 7.19, "beta": 91.89}, "sites": [["Ca", "2a", 0, 0, 0], ["Ca", "2a", 0.0644, 0, 0.4855], ["Ca", "2a", 0.2062, 0, 0.943], ["Ca", "2a", 0.387, 0, 0.6375], ["Ca", "2a", 0.8401, 0, 0.2471], ["Mn", "2a", 0.7167, 0, 0.5913], ["P", "2a", 0.2317, 0, 0.3942], ["P", "2a", 0.467, 0, 0.2864], ["P", "2a", 0.5892, 0, 0.7851], ["P", "2a", 0.8244, 0, 0.8499]], "relaxed_in": "r²SCAN", "starting_structure": "a calculated one from the Open Quantum Materials Database"}, "values": {"magnetic_order": "antiferromagnetic", "kind_of_order_is_decided_in_this_method": true, "net_moment_μB_per_formula_unit": 0.0, "site_moments_μB": {"Mn": [3.99, -3.99]}, "list_of_orders": [{"order": "the ground state's order (spins opposed in all of the Mn–Mn pairs at 4.09 Å, none at 7.19 Å and half at 8.52 Å)", "energy_meV_per_magnetic_atom": -89}, {"order": "spins opposed in all of the Mn–Mn pairs at 4.09 Å, all at 7.19 Å and half at 8.52 Å", "energy_meV_per_magnetic_atom": -89}, {"order": "spins opposed in none of the Mn–Mn pairs at 4.09 Å, all at 7.19 Å and all at 8.52 Å", "energy_meV_per_magnetic_atom": -2.3}, {"order": "spins opposed in none of the Mn–Mn pairs at 4.09 Å, none at 7.19 Å and all at 8.52 Å", "energy_meV_per_magnetic_atom": -1.6}, {"order": "parallel spins", "energy_meV_per_magnetic_atom": 0}]}, "ground_state": {"method": "r²SCAN", "program": "dft", "energy_above_hull_meV_per_atom": 39}, "notes_on_the_results": {"notes": ["By their coarse meshes of k-points, the list's energies can be several meV off.", "Spins are opposed in all of the Mn–Mn pairs at 4.07 Å. The spins form alternating (110) layers, 4.0 Å apart.", "This is the lowest state found from six collinear starts. The list's distances and energies, per Mn, are from rougher runs with fewer k-points, on the structure relaxed from parallel spins. With the two compared states relaxed and with the full k-points, this state lies 94 meV per Mn below parallel spins. The list leaves out further states, from −1.3 up.", "Without a U, the gap in r²SCAN of a compound with moments on an open d shell can be several times too narrow."]}}